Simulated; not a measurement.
{"formula": "CsGdMnSe3", "space_group": "Cmcm", "property": "refractive index and optical absorption", "method": {"name": "r²SCAN+rVV10 by independent particles, moved to HSE06's gap, without excitons, local fields, phonons or spin–orbit coupling", "program": "dft", "known_error": "We have no test on magnets, and in our tests on 54 other crystals with direct gaps over 1.2 eV, it missed the refractive index measured below the gap by 3% on average."}, "notes": ["The onsets share the error of HSE06's gap. In our tests on 44 magnetic insulators of 3d metals, HSE06 missed the measured gap, mostly an edge of absorption, by 0.7 eV on average, and was usually too wide.", "The remaining notes are on the crystal's structure and ground state.", "Without a U, the gap in r²SCAN+rVV10 of a compound with moments on an open d shell can be several times too narrow.", "r²SCAN+rVV10 can choose the wrong magnetic order, or give one to a crystal that really has none."], "caution": "The crystal's structure or ground state is in some doubt; see the notes after the results.", "values": {"refractive_index_at_long_wavelengths": 2.26, "electronic_permittivity": 5.12, "refractive_index_at_589_nm": 2.4, "refractive_index_at_589_nm_by_polarisation": {"along a": 2.45, "along b": 2.25, "along c": 2.49}, "birefringence_at_long_wavelengths": 0.171, "birefringence_at_589_nm": 0.242, "abbe_number": 11, "onset_of_direct_absorption_at_1_per_μm_eV": 3.15, "onset_above_band_gap_eV": 0.2, "onset_of_direct_absorption_at_10_per_μm_eV": 3.43, "direct_absorption_at_589_nm_per_μm": 0, "efficiency_of_an_ideal_solar_cell_0.5_μm_thick_by_direct_absorption_percent": 3.1}, "structure": {"cell": {"a": 4.205, "b": 15.741, "c": 11.109}, "sites": [["Cs", "4c", 0, 0.2605, 0.25], ["Gd", "4a", 0, 0, 0], ["Mn", "4c", 0, 0.5404, 0.25], ["Se", "4c", 0, 0.9473, 0.25], ["Se", "8f", 0, 0.3797, 0.5571]], "relaxed_in": "r²SCAN+rVV10", "starting_structure": "a measured one from the Crystallography Open Database"}, "ground_state": {"method": "r²SCAN+rVV10", "program": "dft", "energy_above_hull_meV_per_atom": 0, "magnetic_order": "antiferromagnetic"}, "notes_on_the_results": {"notes": ["Every transition is moved up by 0.92 eV, which makes the least direct gap 2.99 eV, as in HSE06. The band gap in HSE06 is 2.95 eV, and without phonons nothing is absorbed between the two.", "The transition across r²SCAN+rVV10's least direct gap is forbidden or nearly so: its Kane energy 2|p|²/m is under 0.01 eV. The first transition at that point whose mean Kane energy is 1 eV or more lies 2.10 eV higher.", "Some polarisation reaches 1 per μm at 3.13 eV, and at 3.29 eV all of them do, a spread of 0.16 eV. By axis, it is first reached at 3.15 eV along a, 3.29 eV along b and 3.13 eV along c.", "Up to 10 eV, the mean ε₂, smoothed, has peaks of 4.1 at 3.7 eV, 4.7 at 4.4 eV, 6.3 at 7.0 eV and 6.0 at 8.1 eV.", "Sunlight (AM1.5G) offers 2.2 mA/cm² above the band gap of 2.95 eV, of which a film 500 nm thick on a mirror, with no reflection at its front, absorbs 1.3. With only the radiative loss of a perfect absorber with that gap, a film's efficiency would be 3.1%.", "In a magnet one shift for all transitions is crude, and those within an ion's own shell, which colour many such crystals, are missing. Its magnetic order, with its orbitals, has less symmetry than the given structure, and so adds to any difference between polarisations. Domains, or warmth, would average that part out. r²SCAN+rVV10 misplaces the f levels of Gd, so the transitions from or to them are unreliable.", "The remaining notes are on the crystal's structure and ground state.", "In its magnetic order, a distortion shifts atoms by up to 0.01 Å, which is averaged out in the structure that is given."]}, "run_times": {"this_property": ["HSE06 single point with band energies (24 atoms, 12 k-points, bands at 7 k-points, spin-polarised): 4.4 min on 32 vCPUs (AMD EPYC).", "r²SCAN+rVV10 single point with independent-particle optics, 2 runs (24 atoms, 60 k-points, spin-polarised): 4.1 min (1 k-point for the optics, 114 empty bands) and 2.0 h (196 empty bands) on 16 vCPUs (AMD EPYC).", "Together these used 36 vCPU-hours."]}}